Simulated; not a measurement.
{"material": "ZnSe₀.₃₁₂₅Te₀.₆₈₇₅/InP on InP(110)", "family": "junctions between semiconductors of different families", "design": {"substrate": "InP", "face": "110", "first": "ZnSe0.3125Te0.6875", "second": "InP"}, "junction": "ZnSe₀.₃₁₂₅Te₀.₆₈₇₅/InP on InP(110)", "substrate": "InP", "face": "110", "method": "VASP. Each layer is strained to the substrate's lattice and relaxed in r²SCAN+rVV10. Its band edges are HSE06's, plus the shift that spin–orbit coupling gives the valence edge in r²SCAN. A superlattice of the two, relaxed in r²SCAN, lines them up. An alloy's conduction edge is the centre of its lowest unfolded valley. Its valence edge comes from the centre of its cell's three top levels, split again by the standard three-band formula, with its parents' calculated splitting under this strain and the cell's own strength of spin–orbit coupling.", "check_against_measurements": {"summary": "Against 14 measured junctions between families, the barrier for holes missed by 0.38 eV on average and by up to 0.75. Ten have germanium or its tin alloy as one side, six of them from one laboratory, and all ten steps came out too large in size. Only two join a III–V to a II–VI, and both came out about 0.2 eV too small. The other two, with silicon and copper chloride, came out 0.6 eV too small, and silicon-rich layers were left out of these rules after that was seen. Ten were measured on (001), where the offset depends on the interface's make-up, and all were calculated on (110). Barriers for electrons missed by 0.34 on average, their changes were no better than predicting none, and the gaps weren't scored.", "properties": {"barrier for holes": {"bar": "missed, with values 0.38 eV off on average against a bar of 0.34, though its error in a change is 0.17 where predicting no change has 0.49", "least_change_taken_as_resolved": "0.65 eV"}}, "failed": {"barrier for electrons": "an error in a change of 0.34 eV, against a bar of 0.17 and 0.33 for predicting no change"}}, "limits": "The atoms are at rest and the interfaces abrupt. Each layer is taken as coherent and uniform, whether or not it could be grown so. This method's gaps are mostly too small, by up to about 0.3 eV in cubic III–V compounds, 0.5 in cubic II–VI ones and 0.9 in ZnO, so it can close a narrow gap that is really open. Real interfaces between families mix and dope each other, which is left out. Against the centre of the top levels in cells of 256 atoms, in r²SCAN without spin–orbit coupling, an alloy's valence edge was mostly within 0.04 eV, but up to 0.12 too low in alloys of very unlike anions, whose highest, partly localised level lay up to 0.18 above it. The small cell also mixes the valleys, so the conduction edge can lie 0.3 eV above the cell's lowest level, and is then uncertain by about 0.1.", "definition": "A barrier is the step in energy that a carrier meets in passing from the first layer into the second, as the mean of the superlattice's two interfaces. For electrons it is the second layer's conduction edge less the first's, and for holes the first layer's valence edge less the second's.", "barriers_eV": {"HSE06": {"electrons": -0.755, "holes": 0.077}, "HSE06 with spin–orbit coupling": {"electrons": -0.755, "holes": 0.272}}, "alignment_as_calculated": "of type II, with electrons in the second layer and holes in the first, whose edges lie 1.11 eV apart, though its smaller barrier is near enough to zero for the method's error to change the type", "first_layer": {"material": "ZnSe0.3125Te0.6875", "cell": "one special quasirandom structure of 32 atoms", "unstrained_a_by_Vegards_law_A": 5.949, "mean_strain_in_plane_percent": -1.08, "strain_along_growth_axis_percent": 0.91, "mean_tensile_stress_in_plane_GPa": -1.2, "mean_bond_lengths_A": {"Zn–Se": 2.474, "Zn–Te": 2.61}, "band_gap_eV": {"HSE06": 2.089, "HSE06 with spin–orbit coupling": 1.868}, "HSE06_valleys_above_conduction_edge_eV": {"Γ": [0.0], "L": [0.76, 0.76, 0.59, 0.6], "X": [1.0, 1.0, 0.86], "Δ": [1.0, 1.0, 0.9]}, "splitting_of_top_two_valence_bands_from_its_parents_under_this_strain_eV": 0.076, "small_cells_own_highest_level_above_the_valence_edge_eV": 0.01, "structure_before_relaxing": {"cell_A": [[8.323, 0.0, 0.0], [0.0, 11.77, 0.0], [0.0, 0.0, 8.468]], "symbols": ["Zn", "Se", "Zn", "Se", "Zn", "Te", "Zn", "Te", "Zn", "Te", "Zn", "Te", "Zn", "Te", "Zn", "Te", "Zn", "Te", "Zn", "Se", "Zn", "Te", "Zn", "Se", "Zn", "Se", "Zn", "Te", "Zn", "Te", "Zn", "Te"], "positions_A": [[0.0, 0.0, 1.058], [0.0, 1.471, 3.175], [2.081, 2.942, 3.175], [2.081, 4.414, 1.058], [0.0, 0.0, 5.292], [0.0, 1.471, 7.409], [2.081, 2.942, 7.409], [2.081, 4.414, 5.292], [0.0, 5.885, 1.058], [0.0, 7.356, 3.175], [2.081, 8.828, 3.175], [2.081, 10.299, 1.058], [0.0, 5.885, 5.292], [0.0, 7.356, 7.409], [2.081, 8.828, 7.409], [2.081, 10.299, 5.292], [4.161, 0.0, 1.058], [4.161, 1.471, 3.175], [6.242, 2.942, 3.175], [6.242, 4.414, 1.058], [4.161, 0.0, 5.292], [4.161, 1.471, 7.409], [6.242, 2.942, 7.409], [6.242, 4.414, 5.292], [4.161, 5.885, 1.058], [4.161, 7.356, 3.175], [6.242, 8.828, 3.175], [6.242, 10.299, 1.058], [4.161, 5.885, 5.292], [4.161, 7.356, 7.409], [6.242, 8.828, 7.409], [6.242, 10.299, 5.292]]}, "structure_after_relaxing": {"cell_A": [[8.323, 0.0, 0.0], [0.0, 11.77, 0.0], [0.0, 0.0, 8.489]], "symbols": ["Zn", "Se", "Zn", "Se", "Zn", "Te", "Zn", "Te", "Zn", "Te", "Zn", "Te", "Zn", "Te", "Zn", "Te", "Zn", "Te", "Zn", "Se", "Zn", "Te", "Zn", "Se", "Zn", "Se", "Zn", "Te", "Zn", "Te", "Zn", "Te"], "positions_A": [[-0.014, 0.109, 1.171], [-0.016, 1.554, 3.17], [1.992, 2.967, 3.09], [2.09, 4.418, 1.1], [0.004, 0.122, 5.196], [-0.015, 1.539, 7.441], [2.085, 3.074, 7.532], [2.085, 4.406, 5.277], [-0.008, 5.724, 1.07], [-0.016, 7.269, 3.165], [2.178, 8.696, 3.18], [2.072, 10.287, 1.094], [-0.099, 5.808, 5.301], [-0.016, 7.26, 7.449], [2.073, 8.805, 7.43], [2.072, 10.279, 5.271], [4.171, 0.042, 1.059], [4.174, 1.546, 3.169], [6.326, 3.03, 3.181], [6.243, 4.392, 1.095], [4.153, 0.056, 5.302], [4.175, 1.549, 7.439], [6.237, 3.133, 7.431], [6.233, 4.396, 5.273], [4.184, 5.784, 1.155], [4.179, 7.252, 3.16], [6.143, 8.722, 3.173], [6.249, 10.292, 1.099], [4.254, 5.87, 5.204], [4.183, 7.264, 7.444], [6.256, 8.844, 7.44], [6.247, 10.294, 5.27]]}}, "second_layer": {"material": "InP", "cell": "four atoms", "unstrained_a_by_Vegards_law_A": 5.885, "mean_strain_in_plane_percent": 0.0, "strain_along_growth_axis_percent": -0.0, "mean_tensile_stress_in_plane_GPa": -0.0, "mean_bond_lengths_A": {"In–P": 2.548}, "band_gap_eV": {"HSE06": 1.411, "HSE06 with spin–orbit coupling": 1.384}, "HSE06_valleys_above_conduction_edge_eV": {"Γ": [0.0], "L": [0.81, 0.81, 0.81, 0.81], "X": [0.97, 0.97, 0.97], "Δ": [1.04, 1.04, 1.04]}, "r2SCAN_splitting_of_top_two_valence_bands_eV": 0.0, "structure_before_relaxing": {"cell_A": [[4.161, 0.0, 0.0], [0.0, 5.885, 0.0], [0.0, 0.0, 4.161]], "symbols": ["In", "P", "In", "P"], "positions_A": [[0.0, 0.0, 1.04], [0.0, 1.471, 3.121], [2.081, 2.942, 3.121], [2.081, 4.414, 1.04]]}, "structure_after_relaxing": {"cell_A": [[4.161, 0.0, 0.0], [0.0, 5.885, 0.0], [0.0, 0.0, 4.161]], "symbols": ["In", "P", "In", "P"], "positions_A": [[0.0, 0.0, 1.04], [0.0, 1.471, 3.121], [2.081, 2.942, 3.121], [2.081, 4.414, 1.04]]}}, "superlattice_before_relaxing": {"cell_A": [[8.323, 0.0, 0.0], [0.0, 11.77, 0.0], [0.0, 0.0, 33.624]], "symbols": ["Zn", "Se", "Zn", "Se", "Zn", "Te", "Zn", "Te", "Zn", "Te", "Zn", "Te", "Zn", "Te", "Zn", "Te", "Zn", "Te", "Zn", "Se", "Zn", "Te", "Zn", "Se", "Zn", "Se", "Zn", "Te", "Zn", "Te", "Zn", "Te", "Zn", "Se", "Zn", "Se", "Zn", "Te", "Zn", "Te", "Zn", "Te", "Zn", "Te", "Zn", "Te", "Zn", "Te", "Zn", "Te", "Zn", "Se", "Zn", "Te", "Zn", "Se", "Zn", "Se", "Zn", "Te", "Zn", "Te", "Zn", "Te", "In", "P", "In", "P", "In", "P", "In", "P", "In", "P", "In", "P", "In", "P", "In", "P", "In", "P", "In", "P", "In", "P", "In", "P", "In", "P", "In", "P", "In", "P", "In", "P", "In", "P", "In", "P", "In", "P", "In", "P", "In", "P", "In", "P", "In", "P", "In", "P", "In", "P", "In", "P", "In", "P", "In", "P", "In", "P", "In", "P", "In", "P", "In", "P"], "positions_A": [[8.309, 0.109, 1.171], [8.307, 1.554, 3.17], [1.992, 2.967, 3.09], [2.09, 4.418, 1.1], [0.004, 0.122, 5.196], [8.308, 1.539, 7.441], [2.085, 3.074, 7.532], [2.085, 4.406, 5.277], [8.315, 5.724, 1.07], [8.306, 7.269, 3.165], [2.178, 8.696, 3.18], [2.072, 10.287, 1.094], [8.223, 5.808, 5.301], [8.306, 7.26, 7.449], [2.073, 8.805, 7.43], [2.072, 10.279, 5.271], [4.171, 0.042, 1.059], [4.174, 1.546, 3.169], [6.326, 3.03, 3.181], [6.243, 4.392, 1.095], [4.153, 0.056, 5.302], [4.175, 1.549, 7.439], [6.237, 3.133, 7.431], [6.233, 4.396, 5.273], [4.184, 5.784, 1.155], [4.179, 7.252, 3.16], [6.143, 8.722, 3.173], [6.249, 10.292, 1.099], [4.254, 5.87, 5.204], [4.183, 7.264, 7.444], [6.256, 8.844, 7.44], [6.247, 10.294, 5.27], [8.309, 0.109, 9.66], [8.307, 1.554, 11.659], [1.992, 2.967, 11.58], [2.09, 4.418, 9.589], [0.004, 0.122, 13.686], [8.308, 1.539, 15.93], [2.085, 3.074, 16.021], [2.085, 4.406, 13.767], [8.315, 5.724, 9.56], [8.306, 7.269, 11.654], [2.178, 8.696, 11.67], [2.072, 10.287, 9.584], [8.223, 5.808, 13.791], [8.306, 7.26, 15.939], [2.073, 8.805, 15.919], [2.072, 10.279, 13.76], [4.171, 0.042, 9.548], [4.174, 1.546, 11.658], [6.326, 3.03, 11.671], [6.243, 4.392, 9.585], [4.153, 0.056, 13.791], [4.175, 1.549, 15.928], [6.237, 3.133, 15.92], [6.233, 4.396, 13.763], [4.184, 5.784, 9.645], [4.179, 7.252, 11.65], [6.143, 8.722, 11.662], [6.249, 10.292, 9.589], [4.254, 5.87, 13.693], [4.183, 7.264, 15.933], [6.256, 8.844, 15.93], [6.247, 10.294, 13.76], [0.0, 0.0, 18.019], [0.0, 1.471, 20.1], [2.081, 2.942, 20.1], [2.081, 4.414, 18.019], [0.0, 0.0, 22.181], [0.0, 1.471, 24.261], [2.081, 2.942, 24.261], [2.081, 4.414, 22.181], [0.0, 0.0, 26.342], [0.0, 1.471, 28.423], [2.081, 2.942, 28.423], [2.081, 4.414, 26.342], [0.0, 0.0, 30.503], [0.0, 1.471, 32.584], [2.081, 2.942, 32.584], [2.081, 4.414, 30.503], [0.0, 5.885, 18.019], [0.0, 7.356, 20.1], [2.081, 8.828, 20.1], [2.081, 10.299, 18.019], [0.0, 5.885, 22.181], [0.0, 7.356, 24.261], [2.081, 8.828, 24.261], [2.081, 10.299, 22.181], [0.0, 5.885, 26.342], [0.0, 7.356, 28.423], [2.081, 8.828, 28.423], [2.081, 10.299, 26.342], [0.0, 5.885, 30.503], [0.0, 7.356, 32.584], [2.081, 8.828, 32.584], [2.081, 10.299, 30.503], [4.161, 0.0, 18.019], [4.161, 1.471, 20.1], [6.242, 2.942, 20.1], [6.242, 4.414, 18.019], [4.161, 0.0, 22.181], [4.161, 1.471, 24.261], [6.242, 2.942, 24.261], [6.242, 4.414, 22.181], [4.161, 0.0, 26.342], [4.161, 1.471, 28.423], [6.242, 2.942, 28.423], [6.242, 4.414, 26.342], [4.161, 0.0, 30.503], [4.161, 1.471, 32.584], [6.242, 2.942, 32.584], [6.242, 4.414, 30.503], [4.161, 5.885, 18.019], [4.161, 7.356, 20.1], [6.242, 8.828, 20.1], [6.242, 10.299, 18.019], [4.161, 5.885, 22.181], [4.161, 7.356, 24.261], [6.242, 8.828, 24.261], [6.242, 10.299, 22.181], [4.161, 5.885, 26.342], [4.161, 7.356, 28.423], [6.242, 8.828, 28.423], [6.242, 10.299, 26.342], [4.161, 5.885, 30.503], [4.161, 7.356, 32.584], [6.242, 8.828, 32.584], [6.242, 10.299, 30.503]]}, "superlattice_after_relaxing": {"cell_A": [[8.323, 0.0, 0.0], [0.0, 11.77, 0.0], [0.0, 0.0, 33.624]], "symbols": ["Zn", "Se", "Zn", "Se", "Zn", "Te", "Zn", "Te", "Zn", "Te", "Zn", "Te", "Zn", "Te", "Zn", "Te", "Zn", "Te", "Zn", "Se", "Zn", "Te", "Zn", "Se", "Zn", "Se", "Zn", "Te", "Zn", "Te", "Zn", "Te", "Zn", "Se", "Zn", "Se", "Zn", "Te", "Zn", "Te", "Zn", "Te", "Zn", "Te", "Zn", "Te", "Zn", "Te", "Zn", "Te", "Zn", "Se", "Zn", "Te", "Zn", "Se", "Zn", "Se", "Zn", "Te", "Zn", "Te", "Zn", "Te", "In", "P", "In", "P", "In", "P", "In", "P", "In", "P", "In", "P", "In", "P", "In", "P", "In", "P", "In", "P", "In", "P", "In", "P", "In", "P", "In", "P", "In", "P", "In", "P", "In", "P", "In", "P", "In", "P", "In", "P", "In", "P", "In", "P", "In", "P", "In", "P", "In", "P", "In", "P", "In", "P", "In", "P", "In", "P", "In", "P", "In", "P", "In", "P"], "positions_A": [[8.311, 0.22, 1.061], [8.303, 1.598, 3.13], [1.992, 3.012, 3.072], [2.082, 4.481, 1.082], [0.004, 0.169, 5.152], [8.308, 1.575, 7.405], [2.087, 3.099, 7.513], [2.088, 4.439, 5.258], [8.317, 5.858, 0.89], [8.312, 7.294, 3.1], [2.183, 8.724, 3.193], [2.075, 10.36, 1.139], [8.232, 5.847, 5.253], [8.312, 7.304, 7.408], [2.073, 8.856, 7.414], [2.074, 10.331, 5.258], [4.163, 0.152, 0.908], [4.178, 1.585, 3.102], [6.326, 3.082, 3.188], [6.247, 4.472, 1.122], [4.156, 0.11, 5.252], [4.182, 1.582, 7.408], [6.241, 3.17, 7.409], [6.236, 4.444, 5.263], [4.177, 5.914, 1.015], [4.182, 7.283, 3.119], [6.15, 8.753, 3.166], [6.242, 10.359, 1.106], [4.251, 5.904, 5.163], [4.18, 7.311, 7.399], [6.259, 8.88, 7.417], [6.249, 10.338, 5.249], [8.307, 0.143, 9.621], [8.307, 1.612, 11.597], [1.994, 3.023, 11.556], [2.09, 4.464, 9.557], [0.009, 0.144, 13.58], [8.309, 1.559, 15.808], [2.079, 3.113, 16.058], [2.085, 4.429, 13.77], [8.316, 5.775, 9.526], [8.314, 7.297, 11.64], [2.181, 8.735, 11.665], [2.073, 10.325, 9.575], [8.228, 5.842, 13.789], [8.306, 7.404, 15.89], [2.081, 8.973, 16.034], [2.074, 10.317, 13.753], [4.177, 0.071, 9.523], [4.176, 1.598, 11.623], [6.325, 3.087, 11.64], [6.243, 4.445, 9.551], [4.158, 0.083, 13.734], [4.178, 1.566, 15.884], [6.245, 3.189, 15.93], [6.236, 4.43, 13.743], [4.183, 5.836, 9.594], [4.178, 7.285, 11.61], [6.149, 8.749, 11.665], [6.252, 10.318, 9.58], [4.25, 5.894, 13.643], [4.183, 7.405, 15.814], [6.247, 9.013, 16.056], [6.254, 10.327, 13.758], [-0.001, -0.101, 18.124], [0.001, 1.438, 20.138], [2.082, 2.907, 20.101], [2.08, 4.358, 18.013], [-0.002, -0.038, 22.224], [-0.003, 1.434, 24.304], [2.078, 2.905, 24.283], [2.079, 4.369, 22.197], [-0.003, -0.04, 26.39], [-0.003, 1.407, 28.493], [2.079, 2.88, 28.442], [2.078, 4.366, 26.372], [-0.002, -0.032, 30.617], [0.001, 1.451, 32.71], [2.077, 2.89, 32.547], [2.079, 4.38, 30.5], [-0.006, 5.773, 18.185], [0.0, 7.331, 20.172], [2.079, 8.8, 20.092], [2.081, 10.233, 17.986], [-0.003, 5.837, 22.232], [-0.003, 7.31, 24.303], [2.078, 8.781, 24.273], [2.079, 10.257, 22.193], [-0.003, 5.838, 26.38], [-0.003, 7.326, 28.444], [2.078, 8.798, 28.433], [2.078, 10.259, 26.351], [-0.002, 5.84, 30.51], [0.0, 7.22, 32.629], [2.078, 8.662, 32.505], [2.078, 10.255, 30.529], [4.162, -0.108, 18.16], [4.158, 1.438, 20.16], [6.239, 2.902, 20.061], [6.243, 4.352, 17.957], [4.16, -0.042, 22.234], [4.16, 1.437, 24.301], [6.24, 2.907, 24.269], [6.24, 4.363, 22.17], [4.159, -0.043, 26.374], [4.16, 1.41, 28.462], [6.239, 2.883, 28.447], [6.24, 4.364, 26.368], [4.16, -0.036, 30.567], [4.157, 1.457, 32.63], [6.242, 2.885, 32.566], [6.24, 4.378, 30.514], [4.167, 5.78, 18.142], [4.159, 7.329, 20.147], [6.242, 8.793, 20.107], [6.242, 10.24, 18.017], [4.161, 5.841, 22.221], [4.16, 7.308, 24.304], [6.24, 8.781, 24.277], [6.241, 10.257, 22.2], [4.159, 5.841, 26.394], [4.159, 7.321, 28.474], [6.239, 8.798, 28.429], [6.24, 10.26, 26.352], [4.159, 5.843, 30.56], [4.16, 7.224, 32.698], [6.243, 8.653, 32.487], [6.241, 10.256, 30.523]]}, "run_times": ["r²SCAN+rVV10 relaxation of a strained layer in VASP, 2 runs (4 to 32 atoms): 53 to 2,437 s each on 16 vCPUs (AMD EPYC, Intel Xeon).", "r²SCAN and HSE06 levels of a strained layer in VASP, 2 runs (4 to 32 atoms): 90 to 2,361 s each on 16 vCPUs (AMD EPYC, Intel Xeon).", "r²SCAN levels of a strained layer, without and with spin–orbit coupling, in VASP, 2 runs (4 to 32 atoms): 52 to 634 s each on 16 vCPUs (AMD EPYC, Intel Xeon).", "r²SCAN relaxation of the superlattice in VASP (128 atoms): 3,507 s on 60 vCPUs (AMD EPYC)."]}